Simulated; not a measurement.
{"formula": "Sc6MgSb2", "space_group": "P-62m", "property": "magnetic ground state among collinear orders", "method": {"name": "r²SCAN", "program": "dft", "known_error": "On metals with no moment on V to Ni or in an f shell in our tests, it told rightly whether a magnet has a net moment or is an antiferromagnet in 4 of 7, gave moments to 7 of 18 that have no magnetic order, and made weak magnets' moments several times too large. Its competing phases and elements may have used any of our builds. Put on one zero, their energies agreed within 0.13 meV per atom in nine of ten, but about one magnetic run in fifty ended in another state."}, "notes": ["The values leave out spin–orbit coupling."], "values": {"magnetic_order": "none", "kind_of_order_is_decided_in_this_method": true, "net_moment_μB_per_formula_unit": 0.0}, "structure": {"cell": {"a": 7.881, "c": 3.958}, "sites": [["Sc", "3f", 0.3983, 0, 0], ["Sc", "3g", 0.7315, 0, 0.5], ["Mg", "1a", 0, 0, 0], ["Sb", "2d", "1/3", "2/3", 0.5]], "relaxed_in": "r²SCAN", "starting_structure": "a calculated one from the Alexandria database"}, "ground_state": {"method": "r²SCAN", "program": "dft", "energy_above_hull_meV_per_atom": 102}, "notes_on_the_results": {"notes": ["No lower state came from starting with parallel or opposed spins."]}}